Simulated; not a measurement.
{"formula": "Ca3Pt3Tl2Pb", "space_group": "Amm2", "property": "electric field gradients and quadrupole couplings", "method": {"name": "r²SCAN", "program": "dft", "known_error": "These runs use's own PAW data, which differ from the ground state's."}, "notes": ["The gradients are for atoms at rest. Vzz is the tensor's principal value of largest size. A coupling is the size of eQVzz/h, for the isotope's tabulated quadrupole moment Q (Stone, IAEA, INDC(NDS)-0833, 2021). A site's number counts its element's sites in the structure's order.", "Spin–orbit coupling is left out, which can move the gradients at and beside Pt, Tl and Pb. In our tests it moved some heavy elements' by next to nothing, and Bi's in Bi₂Se₃ by over half."], "caution": "Some of these results are doubtful; see the notes after them.", "values": {"sites": {"Ca1": {"Vzz_1e21_V_per_m2": 0.38, "asymmetry": 0.49, "isotope": "43Ca", "quadrupole_coupling_size_MHz": 0.379, "highest_NQR_line_MHz": 0.079}, "Ca2": {"Vzz_1e21_V_per_m2": 0.78, "asymmetry": 0.69, "isotope": "43Ca", "quadrupole_coupling_size_MHz": 0.766, "highest_NQR_line_MHz": 0.156}, "Pt1": {"Vzz_1e21_V_per_m2": 10.2, "asymmetry": 0.3, "Vzz_axis": "along a"}, "Pt2": {"Vzz_1e21_V_per_m2": 26.2, "asymmetry": 0.41, "Vzz_axis": "along a"}, "Tl": {"Vzz_1e21_V_per_m2": -7.02, "asymmetry": 0.17}, "Pb": {"Vzz_1e21_V_per_m2": -9.92, "asymmetry": 0.72}}}, "structure": {"cell": {"a": 4.023, "b": 13.435, "c": 7.679}, "sites": [["Ca", "2a", 0, 0, 0], ["Ca", "4d", 0, 0.2032, 0.3986], ["Pt", "2a", 0, 0, 0.5993], ["Pt", "4e", 0.5, 0.165, 0.1028], ["Tl", "4e", 0.5, 0.1331, 0.7305], ["Pb", "2b", 0.5, 0, 0.339]], "relaxed_in": "r²SCAN", "starting_structure": "a calculated one from the Open Quantum Materials Database"}, "ground_state": {"method": "r²SCAN", "program": "dft", "energy_above_hull_meV_per_atom": 2, "magnetic_order": "none"}, "notes_on_the_results": {"notes": ["By Löwdin's projections in the DFT code, Pt1's d orbitals hold 9.09 electrons, and dxy + dx²−y² − (dxz + dyz)/2 − dz² is +0.10, with z along the axis of Vzz; Pt2's d orbitals hold 9.22 electrons, and dxy + dx²−y² − (dxz + dyz)/2 − dz² is −0.06, with z along the axis of Vzz. These counts move charge from anions to cations, so they compare only between sites with like neighbours, and to about 0.03 electron. A positive imbalance makes Vzz more positive, but uneven p orbitals, which aren't counted, often outweigh it.", "The gradient at Pt1 and Pt2 is what is left of large parts that cancel.", "At Ca1, Ca2, Tl and Pb, a coarser mesh of k-points may change the gradient by up to a quarter, or by 0.04 × 10²¹ V/m² where it is small.", "We haven't compared a gradient at Pt1, Pt2, Tl and Pb with measurement, so the known error doesn't cover it."]}, "run_times": {"this_property": ["r²SCAN single point with electric field gradients (9 atoms, 1,920 k-points): 3.0 min on 4 vCPUs (Intel Xeon).", "r²SCAN single point with electric field gradients on a coarser k-mesh as a check (9 atoms, 1,040 k-points): 49 s on 4 vCPUs (Intel Xeon).", "r²SCAN single point (9 atoms, 480 k-points): 59 s on 4 vCPUs (Intel Xeon).", "Together these used 19 vCPU-minutes."]}}